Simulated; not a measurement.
{"formula": "MnAu3", "space_group": "Pmmn", "property": "plasma frequency and Fermi velocity", "method": {"name": "r²SCAN", "program": "The DFT code and BoltzTraP2 26.3.1", "known_error": "In our tests on 28 metals, its plasma frequencies missed the measured ones by 13% in the median and were mostly too high, most of all in the magnets Fe and FeSn, at 1.7 and 2.6 times the measured."}, "notes": ["BoltzTraP2 interpolated the bands from 4536 irreducible k-points. The sums over the Fermi surface are at 300 K, without spin–orbit coupling. The plasma frequency is Drude's, unscreened. All electrons are taken to have one mean free path λ, which isn't calculated. Correlations that make electrons heavier are left out.", "These are the figures of the magnetic order that is given, and can change much with that order.", "The remaining notes are on the crystal's structure and ground state.", "A non-collinear magnetic order, of which none was calculated, may be lower.", "r²SCAN can give a metal moments that are too large, or that the real one lacks, and can choose the wrong order."], "structure": {"origin_choice": 2, "cell": {"a": 4.763, "b": 5.701, "c": 4.997}, "sites": [["Mn", "2a", 0.25, 0.25, 0.1601], ["Au", "2b", 0.25, 0.75, 0.1544], ["Au", "4e", 0.25, 0.0001, 0.6643]], "relaxed_in": "r²SCAN", "starting_structure": "a calculated one from the Open Quantum Materials Database"}, "values": {"plasma_frequency_eV": 6.88, "rms_fermi_velocity_1e5_m_per_s": 9.15, "resistivity_times_mean_free_path_1e-16_ohm_m2": 10.5, "lowest_plasma_frequency_eV": 6.54, "highest_plasma_frequency_eV": 7.45, "resistivity_times_mean_free_path_along_best_axis_1e-16_ohm_m2": 9.25, "resistivity_times_mean_free_path_along_worst_axis_1e-16_ohm_m2": 11.7, "spin_polarisation_of_current_percent": 38}, "ground_state": {"method": "r²SCAN", "program": "dft", "energy_above_hull_meV_per_atom": 9, "magnetic_order": "ferromagnetic"}, "notes_on_the_results": {"notes": ["The plasma frequency is 7.45 eV along a, 6.62 along b and 6.54 along c, with a root mean square of 6.88.", "The resistivity times λ is 9.25 × 10⁻¹⁶ Ω m² along a, 11.0 along b and 11.7 along c, with a harmonic mean of 10.5.", "The mean plasma frequency is 5.71 eV for the majority spin and 3.84 eV for the minority spin, which add in squares. In these sums the two spins have 0.14 and 0.23 states per eV and atom, with root-mean-square velocities of 12.3 and 6.47 × 10⁵ m/s. With one relaxation time, the current's spin polarisation is 38%, in favour of the majority spin."]}, "run_times": {"this_property": ["r²SCAN single point with band energies, 23 runs (8 atoms, 720 k-points, spin-polarised): from 22 s (bands at 108 k-points) to 42 s (bands at 320 k-points) on 16 vCPUs (AMD EPYC), summing to 11 min.", "BoltzTraP2, band interpolation and Boltzmann transport, 4 runs (8 atoms, 11 bands): from 17 s (108 irreducible k-points) to 31 s (1,700 irreducible k-points) on 4 vCPUs (AMD EPYC), summing to 92 s.", "BoltzTraP2, band interpolation and Boltzmann transport (8 atoms, 11 bands, 4,536 irreducible k-points): 83 s on 32 vCPUs (AMD EPYC).", "Together these used 3.8 vCPU-hours."]}}